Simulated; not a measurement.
{"formula": "HfAu8", "space_group": "I4/mmm", "property": "Mössbauer parameters", "of": {"nucleus": "197Au"}, "method": {"name": "r²SCAN", "program": "dft", "known_error": "Those of linear gold(I) were 11 to 38% too small, and those of square-planar gold(III) up to 1.9 mm/s off, most of all where the measured one is near zero."}, "notes": ["Spin–orbit coupling is left out, which can move the gradients at and beside Hf and Au. In our tests it moved some heavy elements' by next to nothing, and Bi's in Bi₂Se₃ by over half.", "Where the asymmetry is near 1, the signs and Vzz's axis say little."], "structure": {"cell": {"a": 8.909, "c": 4.059}, "sites": [["Hf", "2a", 0, 0, 0], ["Au", "8h", 0.3372, 0.3372, 0], ["Au", "8i", 0.3298, 0, 0]], "relaxed_in": "r²SCAN", "starting_structure": "a calculated one from the Alexandria database"}, "values": {"sites": {"Au1": {"isomer_shift_mm_per_s": null, "quadrupole_splitting_mm_per_s": -0.95, "Vzz_1e21_V_per_m2": -8.07, "asymmetry": 0.85, "Vzz_axis": "at right angles to c"}, "Au2": {"isomer_shift_mm_per_s": null, "quadrupole_splitting_mm_per_s": 0.69, "Vzz_1e21_V_per_m2": 6.42, "asymmetry": 0.24, "Vzz_axis": "at right angles to c (along its bonds to Au and Hf)"}}}, "ground_state": {"method": "r²SCAN", "program": "dft", "energy_above_hull_meV_per_atom": 64, "magnetic_order": "none"}, "notes_on_the_results": {"notes": ["The parameters are for atoms at rest. Velocities are for the γ ray of 77.3 keV. The splitting has the sign of eQVzz, for the ground level's tabulated quadrupole moment Q of +547 mb (Stone, IAEA, INDC(NDS)-0833, 2021). A site's number counts its element's sites in the structure's order.", "At Au1 the isomer shift comes out as +1.36 mm/s.", "At Au2 the isomer shift comes out as +0.36 mm/s.", "By Löwdin's projections in the DFT code, Au1's d orbitals hold 9.67 electrons, and dxy + dx²−y² − (dxz + dyz)/2 − dz² is −0.05, with z along the axis of Vzz; Au2's d orbitals hold 9.73 electrons, and dxy + dx²−y² − (dxz + dyz)/2 − dz² is +0.05, with z along the axis of Vzz. These counts move charge from anions to cations, so they compare only between sites with like neighbours, and to about 0.03 electron. A positive imbalance makes Vzz more positive, but uneven p orbitals, which aren't counted, often outweigh it.", "The isomer shift is against a source in Pt, from the density at the nucleus by a straight line that is fitted to the measured shifts of 12 sites. It misses those by nearly a fifth of their range, so the shift isn't given as a value."]}, "run_times": {"this_property": ["r²SCAN single point with electric field gradients (9 atoms, 2,560 k-points): 75 s on 4 vCPUs (Intel Xeon).", "r²SCAN single point with electric field gradients on a coarser k-mesh as a check (9 atoms, 1,296 k-points): 87 s on 4 vCPUs (Intel Xeon).", "r²SCAN single point (9 atoms, 648 k-points): 27 s on 4 vCPUs (AMD EPYC).", "Together these used 13 vCPU-minutes."]}}